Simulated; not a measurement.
{"material": "amorphous SiO₂/largely crystalline HfO₂ with an oxide layer of 50% Po and 50% Ti", "family": "dipole layers between amorphous silica and largely crystalline hafnia", "design": {"dopant": "Po", "codopant": "Ti", "share": 50}, "added_cations_1e14_per_cm2": {"Po": 3.63, "Ti": 3.63}, "method": "Learned potentials made this structure. NEP89 quenched the two films, and PET-MAD relaxed them, and then, with every mass set to 25 u, melted the middle of the stack at 5000 K, held it at 3200 K for 4.5 ps, cooled it to 1400 K in 9 ps and then to 100 K, and relaxed it. r²SCAN at 500 eV (PAW, Γ point, dipole correction) then relaxed it for up to 12 steps, towards 0.12 eV/Å. Atoms tagged 0 stayed where the potentials put them, and those tagged 2 moved as one body. The undoped stacks' and crystalline oxides' values were calculated beforehand in the DFT code, with the same PAW files. A threshold shift is the vacuum step of a blank, which is the same stack with a layer of HfO₂, less this stack's.", "check_against_measurements": "This method missed its check: for six elements, differences between mean shifts were 0.32 V off, where 0.25 was allowed and predicting no change gives 0.44. That supports a large change's direction, and not its size. The other quantities are unchecked. No measured shift was compared for Po. Measured with Ti alone, in other stacks: about +0.25 V for 1 nm of its oxide (Maeng et al., Applied Physics Letters 96, 082905, 2010).", "limits": "There is no silicon channel, gate metal or fixed charge, and the layer was put at the interface by hand. The potentials have no explicit long-range electrostatics. PET-MAD's energies favour large dipoles more than r²SCAN's do, so it probably exaggerates differences between layers. The slab's free faces can set its gap. The melt's height is fixed by an assumed volume for each oxide, which the added thickness mostly repeats.", "note": "This is one small glass. Its step scatters from glass to glass by 0.6 to 1.2 V, depending on the layer, so only the mean of many is a prediction. A state's shares are as the DFT code divides it among the atoms, and another division would give other shares.", "zero_of_the_shifts": "The blank only adds HfO₂ to HfO₂, which should shift nothing, yet its vacuum step lies 0.26 ± 0.05 V from that of the stack with no layer, for an unknown cause. So the zero of these shifts is unsure by about that much, and those from the blank were mostly more negative than the measured ones.", "threshold_shift_of_all_cells_V": {"mean": -0.823, "standard_error": 0.069, "cells": 125, "mean_from_the_stack_with_no_layer": -0.55}, "r2SCAN": {"vacuum_step_hafnia_less_silica_eV": -0.922, "slab_gap_eV": 2.964, "highest_filled_state_shares": {"O": 0.95, "Si": 0.0, "Hf": 0.04, "Ti": 0.0, "Po": 0.0}, "lowest_empty_state_shares": {"O": 0.25, "Si": 0.01, "Hf": 0.01, "Ti": 0.56, "Po": 0.16}, "threshold_shift_V": -0.094, "largest_force_left_eV_per_angstrom": 0.604, "dopants": {"Po": {"effective_coordination_number": 4.25, "oxygen_bond_angstrom": 2.133, "share_of_its_oxygens_on_Si": 0.47, "share_of_its_oxygens_on_Hf": 0.29}, "Ti": {"effective_coordination_number": 4.08, "oxygen_bond_angstrom": 1.841, "share_of_its_oxygens_on_Si": 0.53, "share_of_its_oxygens_on_Hf": 0.27}}, "Si_O_Si_bridges": 37, "oxygens_on_one_Si": 22, "O_O_bonds": 0}, "structure_from_the_learned_potentials": {"cell_angstrom": [10.5, 10.5, 30.0], "elements": "O Si O O O Si Si Si Si O O Si O O O O Si O O O O O O Si O Si O O O O O Si O O O O Si O O Si O O Si O Si Si O O O Si Si Si Si O Si Si O Si O O O Si Si O O O O O O O O O O Hf O O O Hf Hf Hf O O O Hf O O O O Hf Hf Hf Hf O Hf Hf O O O O O Hf Hf O O O Hf Hf Hf O O O O O O O Hf O O O O O O O Hf O O Hf Hf Hf O O Hf O O O O Hf O O O O O O Hf O O O O Ti Ti O Po O Ti O O O O O O O Po O Po O O Ti Po", "tags": "100111011111110000011000110101110111101010111000010100011101000001110001222211122121211111112122112221212221222211121112211212122111221122112212111111111111111111111111", "positions_angstrom": [[5.37, 1.887, 16.646], [4.524, 10.298, 6.139], [1.972, 4.996, 6.685], [3.029, 10.45, 9.854], [1.375, 3.838, 10.565], [4.435, 10.156, 13.061], [3.104, 3.962, 7.255], [8.981, 7.948, 19.702], [5.65, 8.201, 11.27], [5.178, 6.256, 19.545], [0.901, 8.524, 10.549], [8.597, 8.381, 16.877], [4.372, 0.792, 11.844], [7.282, 2.491, 10.211], [4.598, 0.019, 7.777], [3.506, 0.895, 5.476], [0.924, 6.164, 7.15], [7.426, 4.479, 6.532], [9.435, 8.549, 8.849], [10.022, 1.22, 14.236], [7.407, 0.91, 12.312], [1.912, 10.171, 7.081], [0.801, 6.593, 8.72], [9.848, 1.529, 6.483], [5.176, 0.647, 14.121], [8.149, 6.288, 11.518], [3.828, 8.836, 5.915], [9.512, 2.346, 11.497], [4.62, 3.964, 6.588], [1.308, 3.053, 13.544], [3.608, 4.811, 11.413], [10.421, 7.565, 9.702], [3.237, 8.404, 8.434], [7.798, 0.863, 15.415], [3.164, 3.636, 18.611], [7.298, 5.016, 10.972], [3.124, 1.158, 10.866], [7.57, 10.186, 7.732], [4.212, 6.092, 13.605], [2.565, 8.672, 6.959], [9.535, 9.055, 15.734], [9.697, 3.078, 6.89], [7.904, 4.793, 14.171], [7.131, 7.553, 11.38], [4.441, 3.073, 16.133], [2.15, 1.126, 6.359], [9.974, 0.565, 7.797], [9.91, 5.659, 6.766], [6.497, 2.114, 7.119], [2.948, 4.008, 10.192], [7.138, 0.727, 6.549], [8.241, 1.462, 11.035], [8.919, 4.444, 7.238], [8.658, 4.427, 8.857], [4.135, 9.626, 9.062], [7.349, 4.027, 9.715], [5.409, 9.173, 9.975], [3.529, 6.236, 12.176], [6.092, 4.233, 8.734], [1.686, 1.225, 11.57], [2.488, 2.455, 7.255], [8.942, 10.105, 8.615], [6.124, 3.7, 7.191], [1.508, 7.546, 6.476], [8.492, 1.073, 5.704], [9.49, 6.654, 10.705], [8.692, 0.227, 10.093], [8.742, 4.367, 15.532], [3.309, 4.565, 8.721], [6.03, 0.002, 5.603], [0.724, 1.404, 5.626], [3.616, 2.527, 10.205], [3.602, 2.758, 22.706], [5.352, 3.875, 22.987], [0.106, 5.285, 22.505], [5.346, 5.246, 24.456], [7.655, 3.225, 13.725], [7.078, 5.344, 16.867], [6.875, 5.322, 20.346], [7.105, 1.292, 24.097], [7.103, 0.035, 22.515], [5.108, 10.313, 18.319], [1.851, 10.496, 24.469], [6.702, 0.576, 20.516], [7.1, 8.009, 22.698], [7.459, 7.319, 19.724], [6.904, 1.951, 19.093], [0.298, 2.345, 16.336], [3.787, 5.86, 18.121], [3.492, 10.249, 19.838], [0.646, 5.218, 20.066], [1.576, 2.298, 18.104], [3.591, 5.286, 22.506], [8.826, 2.729, 19.272], [8.856, 3.874, 22.99], [8.849, 5.249, 24.457], [2.182, 1.51, 20.023], [5.428, 3.952, 20.87], [8.858, 10.496, 24.467], [5.353, 10.497, 24.47], [5.35, 9.127, 22.997], [3.656, 3.004, 20.418], [3.6, 0.034, 22.513], [1.755, 9.481, 20.726], [0.105, 2.759, 22.708], [3.596, 6.537, 24.091], [1.853, 3.876, 22.994], [0.079, 0.17, 20.433], [0.104, 0.036, 22.509], [0.099, 8.01, 22.701], [5.356, 2.439, 24.517], [1.845, 7.689, 24.521], [2.809, 2.682, 16.231], [2.447, 0.252, 17.976], [5.739, 6.863, 17.23], [3.604, 1.29, 24.097], [4.705, 3.3, 14.531], [8.688, 4.109, 20.823], [7.555, 4.544, 18.618], [1.855, 2.439, 24.524], [5.351, 7.686, 24.519], [2.985, 9.47, 12.934], [7.362, 9.88, 19.15], [7.098, 6.539, 24.086], [9.876, 6.7, 20.089], [7.095, 5.285, 22.501], [5.825, 8.423, 18.785], [8.851, 9.127, 22.993], [0.105, 1.288, 24.097], [0.18, 3.757, 18.781], [4.731, 1.299, 20.482], [6.733, 0.712, 17.388], [7.107, 2.76, 22.703], [8.846, 7.689, 24.518], [5.287, 9.26, 20.728], [1.937, 3.966, 20.983], [1.849, 9.127, 22.994], [3.598, 8.01, 22.707], [9.457, 8.573, 18.266], [7.121, 9.096, 16.88], [1.849, 5.247, 24.468], [8.854, 2.44, 24.524], [8.787, 1.304, 20.751], [0.099, 6.541, 24.091], [2.011, 6.045, 18.972], [1.933, 0.198, 15.257], [0.072, 9.014, 13.205], [4.95, 4.452, 16.894], [1.467, 1.859, 15.006], [1.487, 8.576, 12.276], [8.348, 2.298, 17.229], [5.799, 2.36, 13.076], [5.533, 9.009, 12.687], [0.726, 2.735, 11.883], [6.616, 5.487, 14.836], [3.654, 8.322, 18.482], [8.396, 6.795, 16.714], [4.421, 7.177, 11.182], [8.526, 5.794, 13.04], [9.229, 9.138, 20.802], [10.374, 1.249, 18.776], [8.876, 10.048, 14.046], [3.328, 6.682, 16.242], [4.943, 7.29, 15.156], [4.115, 9.207, 15.593], [2.032, 6.828, 12.362], [8.984, 2.391, 15.584], [2.433, 9.115, 16.725]]}, "structure_after_r2SCAN": {"cell_angstrom": [10.5, 10.5, 30.0], "elements": "O Si O O O Si Si Si Si O O Si O O O O Si O O O O O O Si O Si O O O O O Si O O O O Si O O Si O O Si O Si Si O O O Si Si Si Si O Si Si O Si O O O Si Si O O O O O O O O O O Hf O O O Hf Hf Hf O O O Hf O O O O Hf Hf Hf Hf O Hf Hf O O O O O Hf Hf O O O Hf Hf Hf O O O O O O O Hf O O O O O O O Hf O O Hf Hf Hf O O Hf O O O O Hf O O O O O O Hf O O O O Ti Ti O Po O Ti O O O O O O O Po O Po O O Ti Po", "tags": "100111011111110000011000110101110111101010111000010100011101000001110001222211122121211111112122112221212221222211121112211212122111221122112212111111111111111111111111", "positions_angstrom": [[5.871, 2.772, 16.799], [4.524, 10.298, 6.139], [1.972, 4.996, 6.685], [3.113, 10.531, 9.886], [1.398, 3.745, 10.577], [4.488, 10.236, 13.351], [3.104, 3.962, 7.255], [9.315, 8.606, 19.828], [5.7, 8.336, 11.428], [5.521, 6.942, 19.727], [0.945, 8.667, 10.472], [8.992, 8.963, 16.988], [4.371, 0.829, 12.043], [7.318, 2.638, 10.343], [4.598, 0.019, 7.777], [3.506, 0.895, 5.476], [0.924, 6.164, 7.15], [7.426, 4.479, 6.532], [9.435, 8.549, 8.849], [10.348, 1.658, 14.253], [7.484, 1.069, 12.395], [1.912, 10.171, 7.081], [0.801, 6.593, 8.72], [9.848, 1.529, 6.483], [5.28, 0.874, 14.265], [8.192, 6.47, 11.465], [3.828, 8.836, 5.915], [9.623, 2.31, 11.535], [4.62, 3.964, 6.588], [1.738, 3.297, 13.484], [3.522, 4.963, 11.403], [10.488, 7.635, 9.69], [3.237, 8.404, 8.434], [8.124, 1.423, 15.524], [3.571, 4.439, 18.784], [7.292, 5.25, 10.882], [3.216, 1.182, 10.969], [7.57, 10.186, 7.732], [3.755, 6.052, 13.848], [2.565, 8.672, 6.959], [9.942, 9.656, 15.857], [9.697, 3.078, 6.89], [8.036, 5.026, 14.091], [7.218, 7.769, 11.397], [4.773, 3.703, 16.112], [2.15, 1.126, 6.359], [9.974, 0.565, 7.797], [9.91, 5.659, 6.766], [6.497, 2.114, 7.119], [2.963, 4.035, 10.221], [7.138, 0.727, 6.549], [8.291, 1.541, 11.062], [8.919, 4.444, 7.238], [8.658, 4.427, 8.857], [4.135, 9.626, 9.062], [7.347, 4.138, 9.738], [5.346, 9.159, 10.048], [3.429, 6.321, 12.295], [6.092, 4.233, 8.734], [1.752, 1.204, 11.647], [2.488, 2.455, 7.255], [8.942, 10.105, 8.615], [6.124, 3.7, 7.191], [1.508, 7.546, 6.476], [8.492, 1.073, 5.704], [9.562, 6.745, 10.68], [8.641, 0.304, 10.068], [9.119, 4.568, 15.247], [3.309, 4.565, 8.721], [6.03, 0.002, 5.603], [0.724, 1.404, 5.626], [3.713, 2.588, 10.359], [4.012, 3.414, 22.837], [5.762, 4.531, 23.118], [0.516, 5.941, 22.636], [5.756, 5.902, 24.587], [7.524, 3.654, 13.439], [7.383, 6.058, 16.943], [7.214, 6.015, 20.448], [7.515, 1.948, 24.228], [7.513, 0.691, 22.646], [5.445, 10.928, 18.251], [2.261, 11.152, 24.6], [7.102, 1.232, 20.647], [7.51, 8.665, 22.828], [7.783, 8.022, 19.792], [7.295, 2.606, 19.214], [0.749, 2.818, 16.417], [3.863, 6.606, 18.566], [3.888, 10.925, 19.901], [0.794, 5.77, 20.412], [1.954, 2.98, 18.248], [4.001, 5.942, 22.636], [9.217, 3.344, 19.392], [9.266, 4.53, 23.121], [9.259, 5.904, 24.588], [2.635, 2.192, 20.079], [5.841, 4.61, 20.995], [9.268, 11.152, 24.598], [5.763, 11.153, 24.601], [5.76, 9.783, 23.128], [4.05, 3.676, 20.572], [4.009, 0.69, 22.644], [2.17, 10.18, 20.839], [0.515, 3.415, 22.839], [4.006, 7.193, 24.222], [2.263, 4.532, 23.124], [0.474, 0.802, 20.575], [0.514, 0.692, 22.64], [0.509, 8.666, 22.832], [5.766, 3.095, 24.647], [2.255, 8.345, 24.651], [3.19, 3.275, 16.404], [2.83, 0.874, 18.044], [6.076, 7.472, 17.3], [4.014, 1.945, 24.228], [4.863, 3.586, 14.481], [9.19, 4.785, 20.914], [7.829, 5.214, 18.703], [2.265, 3.094, 24.655], [5.76, 8.342, 24.65], [3.047, 9.514, 13.065], [7.714, 10.582, 19.221], [7.508, 7.195, 24.217], [10.123, 7.328, 20.272], [7.505, 5.941, 22.632], [6.188, 9.065, 18.801], [9.261, 9.783, 23.124], [0.515, 1.944, 24.228], [0.569, 4.41, 18.902], [5.133, 1.962, 20.535], [7.109, 1.363, 17.496], [7.517, 3.416, 22.834], [9.256, 8.345, 24.648], [5.67, 9.949, 20.765], [2.282, 4.552, 21.119], [2.258, 9.783, 23.125], [4.008, 8.666, 22.837], [9.84, 9.152, 18.38], [7.534, 9.689, 17.009], [2.259, 5.903, 24.598], [9.264, 3.095, 24.654], [9.185, 1.962, 20.879], [0.509, 7.197, 24.221], [2.253, 6.802, 19.548], [2.446, 0.754, 15.248], [0.118, 9.319, 13.149], [5.076, 5.266, 16.606], [1.982, 2.432, 15.102], [1.529, 8.806, 12.226], [8.821, 2.825, 17.384], [5.849, 2.484, 13.048], [5.639, 9.188, 12.818], [0.832, 2.725, 11.99], [6.967, 5.866, 14.947], [3.998, 8.921, 18.559], [8.8, 7.373, 16.744], [4.576, 7.204, 11.554], [8.634, 6.023, 12.959], [9.593, 9.802, 20.91], [10.802, 1.9, 18.929], [9.156, 10.51, 14.164], [3.192, 7.116, 16.676], [4.721, 7.089, 15.356], [4.306, 9.293, 15.418], [1.97, 7.024, 12.262], [9.44, 2.788, 15.724], [2.804, 9.733, 16.78]]}, "run_times": ["melt and quench of 2 cells with the learned potential PET-MAD, 64 runs (168 atoms): 2,137 to 4,847 s each on 4 vCPUs (AMD EPYC, Intel Xeon).", "r²SCAN relaxation, 127 runs (168 atoms): 443 to 2,405 s each on 16 vCPUs (AMD EPYC, Intel Xeon).", "HSE06 single point, 4 runs (168 atoms): 873 to 1,854 s each on 16 vCPUs (AMD EPYC, Intel Xeon)."]}